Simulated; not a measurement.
{"formula": "C30H24N6", "space_group": "P-1", "property": "band gap", "method": {"name": "HSE06, without phonons or spin–orbit coupling, but for the values that name the coupling", "program": "dft", "known_error": ""}, "notes": ["HSE06's band edges were sought on its k-mesh, at points where the ground state's bands lie at or near their edges, and where its own levels pointed to a narrower gap. So a place that symmetry doesn't fix is usually taken from those bands, and is only rough.", "Coordinates of k are in the reciprocal axes of the conventional cell."], "values": {"band_gap_eV": 2.54, "gap_type": "indirect", "valence_top_at": "near k = (0.28, 0.06, 0.16)", "conduction_bottom_at": "zone-boundary point k = (0.5, 0, 0)", "least_direct_gap_eV": 2.57, "least_direct_gap_at": "near k = (0.48, 0.25, 0.2)", "band_gap_with_spin_orbit_eV": 2.54}, "structure": {"cell": {"a": 4.908, "b": 10.481, "c": 12.259, "alpha": 81.29, "beta": 83.15, "gamma": 84}, "sites": [["C", "2i", 0.022, 0.3466, 0.1578], ["C", "2i", 0.037, 0.7524, 0.1258], ["C", "2i", 0.0507, 0.675, 0.322], ["C", "2i", 0.0794, 0.2427, 0.7633], ["C", "2i", 0.0849, 0.0307, 0.5247], ["C", "2i", 0.2029, 0.5852, 0.7861], ["C", "2i", 0.2393, 0.0856, 0.5684], ["C", "2i", 0.2388, 0.6193, 0.6695], ["C", "2i", 0.2669, 0.6707, 0.103], ["C", "2i", 0.2479, 0.9457, 0.8486], ["C", "2i", 0.2791, 0.5929, 0.2979], ["C", "2i", 0.3667, 0.4921, 0.8465], ["C", "2i", 0.3967, 0.5878, 0.1874], ["C", "2i", 0.4126, 0.1538, 0.624], ["C", "2i", 0.4166, 0.0624, 0.8233], ["H", "2i", 0.0238, 0.3228, 0.5917], ["H", "2i", 0.0545, 0.1879, 0.9425], ["H", "2i", 0.0381, 0.9724, 0.8836], ["H", "2i", 0.2358, 0.9037, 0.7733], ["H", "2i", 0.3036, 0.4779, 0.9352], ["H", "2i", 0.3558, 0.6707, 0.0176], ["H", "2i", 0.3452, 0.8713, 0.9074], ["H", "2i", 0.3698, 0.5335, 0.3668], ["H", "2i", 0.431, 0.1052, 0.8981], ["H", "2i", 0.4395, 0.2503, 0.578], ["H", "2i", 0.3725, 0.9669, 0.2085], ["H", "2i", 0.3803, 0.8958, 0.3768], ["N", "2i", 0.2046, 0.2903, 0.1112], ["N", "2i", 0.265, 0.6469, 0.5739], ["N", "2i", 0.3081, 0.163, 0.7395]], "relaxed_in": "r²SCAN+rVV10", "starting_structure": "a measured one from the Crystallography Open Database"}, "ground_state": {"method": "r²SCAN+rVV10", "program": "dft", "energy_above_hull_meV_per_atom": 307, "band_gap_eV": 1.96, "magnetic_order": "none"}, "notes_on_the_results": {"notes": ["Spin–orbit coupling doesn't change the gap in r²SCAN on this structure, and so is taken not to change HSE06's.", "The remaining notes are on the crystal's structure and ground state.", "Its volume ends 6% smaller than in the measured structure from which it began. The calculation leaves out thermal and zero-point expansion."]}, "run_times": {"this_property": ["HSE06 single point with band energies (60 atoms, 20 k-points, bands at 9 k-points): 80 s on 32 vCPUs (Intel Xeon).", "r²SCAN single point, 2 runs (60 atoms): 9 s (20 k-points) and 25 s (72 k-points) on 16 vCPUs (Intel Xeon).", "r²SCAN single point with band energies, 3 runs (60 atoms, 20 k-points): from 16 s (bands at 15 k-points) to 31 s (bands at 75 k-points) on 16 vCPUs (Intel Xeon), summing to 72 s.", "r²SCAN+SOC single point with band energies (60 atoms, 20 k-points, with a search for the band edges over many further k-points): 2.5 min on 16 vCPUs (Intel Xeon).", "Together these used 1.8 vCPU-hours.", "Of these, the runs added for a study of the band edges with spin–orbit coupling (methods run: r²SCAN, r²SCAN+SOC) used 68 vCPU-minutes.", "A calculation may also rest on runs that weren't added for it."]}}